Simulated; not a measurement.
{"formula": "Pt8GaAl2", "space_group": "Immm", "property": "plasma frequency and Fermi velocity", "method": {"name": "r²SCAN", "program": "The DFT code and BoltzTraP2 26.3.1", "known_error": "In our tests on 28 metals, its plasma frequencies missed the measured ones by 13% in the median and were mostly too high, most of all in the magnets Fe and FeSn, at 1.7 and 2.6 times the measured."}, "notes": ["BoltzTraP2 interpolated the bands from 1513 irreducible k-points. The sums over the Fermi surface are at 300 K, without spin–orbit coupling. The plasma frequency is Drude's, unscreened. All electrons are taken to have one mean free path λ, which isn't calculated. Correlations that make electrons heavier are left out."], "structure": {"cell": {"a": 4.092, "b": 7.197, "c": 11.317}, "sites": [["Pt", "4g", 0, 0.3158, 0], ["Pt", "4i", 0, 0, 0.1363], ["Pt", "8l", 0, 0.2211, 0.3386], ["Ga", "2b", 0, 0.5, 0.5], ["Al", "4j", 0.5, 0, 0.3055]], "relaxed_in": "r²SCAN", "starting_structure": "a calculated one from the Alexandria database"}, "values": {"plasma_frequency_eV": 4.36, "rms_fermi_velocity_1e5_m_per_s": 5.25, "resistivity_times_mean_free_path_1e-16_ohm_m2": 14.7, "lowest_plasma_frequency_eV": 3.97, "highest_plasma_frequency_eV": 5.01, "resistivity_times_mean_free_path_along_best_axis_1e-16_ohm_m2": 11.9, "resistivity_times_mean_free_path_along_worst_axis_1e-16_ohm_m2": 17.8}, "ground_state": {"method": "r²SCAN", "program": "dft", "energy_above_hull_meV_per_atom": 75, "magnetic_order": "none"}, "notes_on_the_results": {"notes": ["The plasma frequency is 5.01 eV along a, 4.02 along b and 3.97 along c, with a root mean square of 4.36. On their own k-mesh, these sums have 0.40 states per eV and atom at the Fermi level.", "The resistivity times λ is 11.9 × 10⁻¹⁶ Ω m² along a, 15.7 along b and 17.8 along c, with a harmonic mean of 14.7."]}, "run_times": {"this_property": ["r²SCAN single point with band energies, 8 runs (11 atoms, 300 k-points): from 9 s (bands at 221 k-points) to 59 s (bands at 756 k-points) on 16 vCPUs, summing to 3.2 min.", "BoltzTraP2, band interpolation and Boltzmann transport, 4 runs (11 atoms, 7 bands): from 9 s (93 irreducible k-points) to 25 s (1,513 irreducible k-points) on 4 vCPUs (AMD EPYC), summing to 58 s.", "Together these used 56 vCPU-minutes."]}}